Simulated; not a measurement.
{"property": "binding energies and charge levels of a defect pair", "host": "4H-SiC", "formula": "SiC", "space_group": "P6_3mc", "defect": "Mg on a site of Si next to P on a site of Si", "symbol": "Mg_Si–P_Si", "method": "The defects' values and the gaps are calculated by DFT, and not measured. The main ones are the hybrid HSE06's, with r²SCAN's beside them where those were obtained. The program is the DFT code, a plane-wave PAW code, at 420 eV, with one mean-value k-point in each supercell. In every functional the cell is held at r²SCAN's lattice, and the host's sites and the distances between them are r²SCAN's. At each charge r²SCAN relaxed many starts in the small cell (sites, bonds made or broken, spins and random moves), and the best of those in the main cell. HSE06 then relaxed the best few at the charges that might be stable, with further starts where a carrier might settle on one atom. In the main cell the lowest states' energies add r²SCAN's change from that k-point to a 2×2×2 mesh. Charged cells have Kumagai and Oba's correction (Phys. Rev. B 89, 195205), by our own code, with the static permittivity. Band edges are the perfect crystal's in the same functional, a hybrid's from a coarse mesh plus r²SCAN's change to a fine one, and they aren't shifted to the measured gap. As a check of the size, r²SCAN's lowest structures were relaxed again in the large cell. There is no spin–orbit coupling, dispersion term or vibrational energy. Each run's spin is collinear and fixed. Open shells with no net spin were tried only on dangling bonds in a covalent crystal, or where some moments had turned over by themselves. Holes on separate anions were mostly tried only with parallel spins, so their net spin is undecided.", "known_error": "Against 60 measured levels of pairs, most of them in Si and none a deep one in an oxide, this method's HSE06 missed by 0.09 eV on average and by at most 0.42, so close levels or spins may be in the wrong order, and 14 of the 60 came out metastable or at or beyond a band's edge. Against 18 measured binding energies HSE06 missed by 0.21 eV on average and by at most 0.74, nearly always binding too strongly. Other functionals' values weren't checked against measurements. Levels in wide-gap oxides and nitrides are probably less sure, since they move with the share of exact exchange. The large cell moved about 95% of r²SCAN's levels and bindings by 0.09 eV or less, though it tends to move a layered host's further. Searching 61 defects again, with three times the random moves, found a lower state in HSE06 for 5 of them, by 0.2 to 0.5 eV, and at 7 of 183 stable charges.", "definitions": "The two parts are nearest neighbours of their kinds of site, and an interstitial lies beside its partner or on an atom beside it. A binding energy is the separate parts' energy less the pair's, so it's positive where they attract. At a fixed charge the parts share it in the cheapest way that their counted states allow, which may leave a hole (h⁺) or an electron (e⁻) to the crystal. At a given Fermi level each has its own stable charge, and electrons come and go at that level. A neutral defect is the lowest of its neutral state and its charged ones with their carriers given to the crystal, at the band's edge or self-trapped. Each charge has the lowest sites, shape and spin that were found for it, so a level may join states on unlike sites. Levels are thermodynamic. Stable charges, structures and unlabelled values are HSE06's. A level at or just beyond an edge is of a localised state, and may lie inside the real gap, above all where HSE06's is too narrow. Another functional's values are for the same charges, from its own valence band, and may lie outside its own gap. They're left out where no such state was obtained in it, or its lowest isn't counted. A state isn't counted if a carrier has over 30% of its weight spread on the far half of the atoms, so shallow, hydrogen-like levels are missing, and such a donor or acceptor shows as charged across the gap. Nor is one in which the host breaks down at an extreme charge, by joining its anions with more holes than the parts bring or by further atoms leaving their sites, though most that have a milder charge's shape do count, as do most pairs with v_O at +2. Such states weren't searched in full. A state's energy is its cell's less the perfect cell's, with its electrons exchanged at the valence band's top and no reservoir for its atoms. Its nearest atoms are in Å from its middle. An atom's moment is the spin in its share of the cell, which can be a neighbour's dangling bond's. A small v is a vacancy.", "notes_with_values_in_HSE06_unless_they_name_another_method": [], "band_gap_eV": {"HSE06": 3.14, "r2SCAN": 2.6}, "binding_energies": {"at_fixed_charge": [{"reaction": "Mg_Si(0) + P_Si(+1) → Mg_Si–P_Si(+1)", "binding_eV": {"HSE06": 0.26, "r2SCAN": 0.25, "r2SCAN_in_the_large_cell": 0.29}}, {"reaction": "Mg_Si(-1) + P_Si(+1) → Mg_Si–P_Si(0)", "binding_eV": {"HSE06": 0.64, "r2SCAN": 0.62, "r2SCAN_in_the_large_cell": 0.62}}, {"reaction": "Mg_Si(-2) + P_Si(+1) → Mg_Si–P_Si(-1)", "binding_eV": {"HSE06": 1.0, "r2SCAN": 0.99, "r2SCAN_in_the_large_cell": 0.97}}], "by_fermi_level_in_HSE06": [{"fermi_level": "the valence band's top", "reaction": "Mg_Si(+1) + P_Si(+1) + e⁻ → Mg_Si–P_Si(+1)", "binding_eV": {"HSE06": -0.06}}, {"fermi_level": "mid-gap", "reaction": "Mg_Si(-2) + P_Si(+1) → Mg_Si–P_Si(-1)", "binding_eV": {"HSE06": 1.0}}, {"fermi_level": "the conduction band's bottom", "reaction": "Mg_Si(-2) + P_Si(+1) → Mg_Si–P_Si(-1)", "binding_eV": {"HSE06": 1.0}}], "between_neutral_defects_in_HSE06": {"binding_eV": {"HSE06": 3.09}, "with_their_carriers_in_the_crystal": ["P_Si(+1)"]}}, "stable_charges_in_HSE06": [1, 0, -1], "charge_transition_levels": [{"transition": "(+1/0)", "above_valence_band_eV": {"HSE06": 0.3, "r2SCAN": 0.06, "r2SCAN_in_the_large_cell": 0.1}, "below_conduction_band_in_HSE06_eV": 2.84}, {"transition": "(0/-1)", "above_valence_band_eV": {"HSE06": 0.79, "r2SCAN": 0.51, "r2SCAN_in_the_large_cell": 0.5}, "below_conduction_band_in_HSE06_eV": 2.35}], "parts_alone": {"Mg_Si": {"stable_charges_in_HSE06": [1, 0, -1, -2], "charge_transition_levels": [{"transition": "(+1/0)", "above_valence_band_eV": {"HSE06": 0.32, "r2SCAN": 0.02, "r2SCAN_in_the_large_cell": 0.07}, "below_conduction_band_in_HSE06_eV": 2.82}, {"transition": "(0/-1)", "above_valence_band_eV": {"HSE06": 0.69, "r2SCAN": 0.43, "r2SCAN_in_the_large_cell": 0.44}, "below_conduction_band_in_HSE06_eV": 2.45}, {"transition": "(-1/-2)", "above_valence_band_eV": {"HSE06": 1.15, "r2SCAN": 0.88, "r2SCAN_in_the_large_cell": 0.84}, "below_conduction_band_in_HSE06_eV": 1.99}]}, "P_Si": {"stable_charges_in_HSE06": [1], "charge_transition_levels": []}}, "states": [{"method": "HSE06, with r²SCAN's change to the finer mesh in its energy", "charge": 3, "stable_for_fermi_levels_eV": null, "net_spin_μB": 0, "structure": "One Mg lies on a 4-fold site of Si, with 4 C at 2.06 to 2.19 Å. One P lies on a 4-fold site of Si, with 4 C at 1.75 to 1.83 Å. Those two atoms are 3.10 Å apart.", "energy_eV": {"HSE06": -1402.147}, "of_which_Kumagai_Oba_correction_eV": 1.23}, {"method": "HSE06, with r²SCAN's change to the finer mesh in its energy", "charge": 2, "stable_for_fermi_levels_eV": null, "net_spin_μB": 3, "structure": "One Mg lies on a 4-fold site of Si, with 4 C at 2.12 to 2.14 Å. One P lies on a 4-fold site of Si, with 4 C at 1.78 to 1.82 Å. Those two atoms are 3.17 Å apart. Its largest moments, in μB, are 0.52 on C, 0.51 on C, 0.48 on C, 0.37 on C and 0.18 on Mg.", "energy_eV": {"HSE06": -1403.274}, "of_which_Kumagai_Oba_correction_eV": 0.621}, {"method": "HSE06, with r²SCAN's change to the finer mesh in its energy", "charge": 1, "stable_for_fermi_levels_eV": [0.0, 0.3], "net_spin_μB": 2, "structure": "One P lies on a 4-fold site of Si, with 4 C at 1.74 to 1.83 Å. One Mg lies on a 4-fold site of Si, with 4 C at 2.07 to 2.15 Å. Those two atoms are 3.09 Å apart. Its largest moments, in μB, are 0.48 on C, 0.41 on C, 0.37 on C and 0.11 on Mg.", "energy_eV": {"HSE06": -1403.528}, "of_which_Kumagai_Oba_correction_eV": 0.156, "nearest_atoms": ["P -1.54 0.00 0.02", "Mg 1.54 0.00 -0.02", "C -0.21 0.91 -0.63", "C -3.05 0.83 -0.56", "C -1.52 -1.73 -0.57", "C -1.52 -0.02 1.85", "C 3.31 0.96 -0.65", "C 1.58 -2.04 -0.66", "C 1.59 -0.03 2.13"], "next_state_found": {"method": "HSE06, with r²SCAN's change to the finer mesh in its energy", "higher_by_eV": {"HSE06": 0.05}, "net_spin_μB": 2, "structure": "One P lies on a 4-fold site of Si, with 4 C at 1.75 to 1.85 Å. One Mg lies on a 4-fold site of Si, with 4 C at 2.07 to 2.15 Å. Those two atoms are 3.07 Å apart. Its largest moments, in μB, are 0.52 on C, 0.52 on C, 0.20 on C and 0.11 on Mg."}}, {"method": "HSE06, with r²SCAN's change to the finer mesh in its energy", "charge": 0, "stable_for_fermi_levels_eV": [0.3, 0.79], "net_spin_μB": 1, "structure": "One P lies on a 4-fold site of Si, with 4 C at 1.74 to 1.83 Å. One Mg lies on a 4-fold site of Si, with 4 C at 2.06 to 2.19 Å. Those two atoms are 3.10 Å apart. Its largest moments, in μB, are 0.56 on C.", "energy_eV": {"HSE06": -1403.223}, "of_which_Kumagai_Oba_correction_eV": 0, "nearest_atoms": ["P 0.77 -1.35 0.00", "Mg -0.77 1.35 0.00", "C 0.89 0.26 -0.66", "C 2.23 -2.24 -0.58", "C -0.73 -2.21 -0.59", "C 0.74 -1.35 1.83", "C -0.81 3.29 -0.69", "C -0.82 1.31 2.07", "C -2.57 0.31 -0.70"], "next_state_found": {"method": "HSE06, with r²SCAN's change to the finer mesh in its energy", "higher_by_eV": {"HSE06": 0.06}, "net_spin_μB": 1, "structure": "One Mg lies on a 4-fold site of Si, with 4 C at 2.06 to 2.19 Å. One P lies on a 4-fold site of Si, with 4 C at 1.74 to 1.85 Å. Those two atoms are 3.09 Å apart. Its largest moments, in μB, are 0.55 on C."}}, {"method": "HSE06, with r²SCAN's change to the finer mesh in its energy", "charge": -1, "stable_for_fermi_levels_eV": [0.79, 3.14], "net_spin_μB": 0, "structure": "One Mg lies on a 4-fold site of Si, with 4 C at 2.08 to 2.12 Å. One P lies on a 4-fold site of Si, with 4 C at 1.73 to 1.84 Å. Those two atoms are 3.10 Å apart.", "energy_eV": {"HSE06": -1402.431}, "of_which_Kumagai_Oba_correction_eV": 0.159, "nearest_atoms": ["Mg 0.76 1.35 0.00", "P -0.76 -1.35 0.00", "C 0.69 -0.66 -0.65", "C -0.81 -3.08 -0.57", "C -2.26 -0.48 -0.59", "C -0.78 -1.33 1.84", "C -0.95 2.32 -0.68", "C 2.47 2.32 -0.67", "C 0.76 1.34 2.09"], "next_state_found": {"method": "HSE06, with r²SCAN's change to the finer mesh in its energy", "higher_by_eV": {"HSE06": 0.02}, "net_spin_μB": 0, "structure": "One Mg lies on a 4-fold site of Si, with 4 C at 2.08 to 2.12 Å. One P lies on a 4-fold site of Si, with 4 C at 1.74 to 1.84 Å. Those two atoms are 3.08 Å apart."}}], "search": {"charges_tried": [-3, -2, -1, 0, 1, 2, 3], "r2SCAN_relaxations_in_the_small_cell": 342, "r2SCAN_relaxations_in_the_main_cell": 31, "HSE06_relaxations": 16}, "host_crystal": {"lattice": "relaxed in r²SCAN", "primitive_cell_Å": ["3.0775 0.0000 0.0000", "-1.5388 2.6652 0.0000", "0.0000 0.0000 10.0765"], "atoms_Å": ["Si 0.0000 0.0000 10.0762", "Si 0.0000 0.0000 5.0380", "Si 0.0000 1.7768 2.5194", "Si 1.5388 0.8884 7.5577", "C 0.0000 0.0000 1.8885", "C 0.0000 0.0000 6.9268", "C 0.0000 1.7768 4.4143", "C 1.5388 0.8884 9.4526"], "static_permittivity_in_r2SCAN_xx_yy_zz": [9.7, 9.7, 10.4], "supercells": {"small": {"atoms": 96, "nearest_image_Å": 10.7}, "main": {"atoms": 160, "nearest_image_Å": 12.3, "matrix": [[0, 4, 0], [2, -1, -1], [-5, -2, 0]], "k_point": [0.188, 0.145, 0.25]}, "large": {"atoms": 320, "nearest_image_Å": 15.9}}}, "run_times": ["search of many r²SCAN relaxations, four at a time, in the small cell, 11 runs (96 atoms): 512 to 1,093 s each on 16 vCPUs (AMD EPYC, Intel Xeon).", "r²SCAN relaxation, in the main cell, 32 runs: 28 to 177 s each on 8 vCPUs (AMD EPYC).", "HSE06 band edges, in the primitive cell (8 atoms): 8 s on 32 vCPUs (AMD EPYC).", "r²SCAN band edges, in the primitive cell, 2 runs (8 atoms): 6 to 10 s each on 32 vCPUs (AMD EPYC).", "HSE06 relaxation, in the main cell, 17 runs: 5 to 16 s each on one H100.", "r²SCAN single point, in the main cell on 2×2×2 k-points, 30 runs: 34 to 163 s each on 16 vCPUs (AMD EPYC, Intel Xeon).", "r²SCAN single point, in the main cell, 14 runs: 19 to 52 s each on 8 vCPUs (AMD EPYC).", "r²SCAN relaxation, in the large cell: 31 s on 32 vCPUs (AMD EPYC).", "r²SCAN relaxation, in the large cell, 3 runs: 4 to 7 s each on one H100."]}